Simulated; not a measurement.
{"formula": "Sc4MgCu2Ag", "space_group": "R-3m", "property": "Bader charges", "method": {"name": "r²SCAN, with Bader's analysis of the density", "program": "our DFT code", "known_error": "In our tests on over 100 crystals, our DFT code's and VASP's mean charges of an element differed by 0.01 e in the median, and by about 0.3 e at most, in perchlorates, where our DFT code's match a calculation with all the electrons."}, "notes": ["Sites are numbered by element in the order of the structure's list, and are given only where an element's atoms differ by 0.05 e or more.", "A Bader charge is not an oxidation state: in a salt it's usually smaller, and in an alloy it also counts how the atoms share the space.", "Our own script averages the atoms' charges, and gives any maximum of the density on a bond between two like atoms of a non-metal or metalloid to those atoms.", "Electrons between the atoms, as in an electride, count as an atom's unless the density has a maximum there."], "values": {"mean_charges_e": {"Sc": 1.4, "Mg": 0.99, "Cu": -2.39, "Ag": -1.8}, "charges_of_unlike_sites_e": {"Sc1": 1.43, "Sc2": 1.36}, "mean_basin_volumes_Å3": {"Sc": 13.0, "Mg": 9.9, "Cu": 31.1, "Ag": 28.8}}, "structure": {"cell": {"a": 4.755, "c": 23.438}, "sites": [["Sc", "6c", 0, 0, 0.1278], ["Sc", "6c", 0, 0, 0.3791], ["Mg", "3a", 0, 0, 0], ["Cu", "6c", 0, 0, 0.2584], ["Ag", "3b", 0, 0, 0.5]], "relaxed_in": "r²SCAN", "starting_structure": "a calculated one from the Alexandria database"}, "ground_state": {"method": "r²SCAN", "program": "our DFT code", "energy_above_hull_meV_per_atom": 59, "magnetic_order": "none"}, "run_times": {"this_property": ["Our DFT code, r²SCAN single point with Bader charges (8 atoms, 784 k-points): 25 s on 4 vCPUs (Intel Xeon)."]}}